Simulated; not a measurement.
{"material": "amorphous Ge₂₇Sb₁₀Se₃₄Te₂₉", "nominal_atomic_percent": {"Ge": 27.0, "Sb": 10.0, "Se": 34.0, "Te": 29.0}, "how_its_cells_were_made": "A learned potential (a NEP) cooled 6 melts of about 100 atoms (starting temperature 1200 K) at 0.7 K/ps, under 0.3 GPa, and another, PET-MAD, annealed them. VASP, in r²SCAN+rVV10 without spin, then relaxed each glass's atoms and volume at 0 K. The melts were cooled under a load, which was chosen to bring six trial glasses near their measured densities. So fast a quench leaves more disorder than a real glass has, and the composition may really crystallise or unmix.", "cell": "Number 4 of 6. One cell's values scatter about the glass's.", "atoms_in_the_cell": {"Ge": 27, "Sb": 10, "Se": 34, "Te": 29}, "structure": {"method": "A learned potential's quench, last relaxed in r²SCAN+rVV10 by our DFT code.", "cubic_cell_side_angstrom": 14.664, "positions_angstrom": {"Ge": [[3.27, 10.64, 0.77], [11.67, 14.34, 6.52], [7.98, 4.95, 3.6], [12.67, 5.76, 4.5], [7.85, 4.84, 0.16], [1.81, 2.07, 12.9], [2.18, 11.21, 6.52], [5.94, 8.31, 2.25], [0.22, 6.84, 4.61], [4.0, 3.13, 0.48], [1.1, 7.32, 8.06], [5.44, 1.61, 12.53], [14.1, 6.05, 1.29], [0.17, 13.91, 8.32], [6.49, 8.58, 13.26], [12.56, 8.98, 3.28], [0.17, 12.33, 2.14], [2.68, 9.15, 12.31], [10.06, 7.15, 12.98], [9.11, 1.35, 4.46], [8.64, 6.13, 11.29], [3.6, 14.32, 0.51], [5.57, 4.7, 3.33], [2.74, 1.83, 6.59], [7.91, 7.74, 9.61], [6.9, 7.26, 6.19], [3.87, 14.43, 9.21]], "Sb": [[12.14, 10.82, 6.28], [5.14, 11.84, 3.56], [12.53, 4.78, 12.36], [11.39, 14.02, 10.17], [4.78, 9.8, 9.73], [12.04, 6.07, 8.58], [7.01, 14.08, 6.45], [14.07, 13.38, 12.45], [11.15, 12.89, 0.53], [1.38, 6.4, 10.58]], "Se": [[12.02, 1.15, 8.32], [9.59, 8.46, 8.13], [4.64, 5.32, 1.22], [9.31, 3.12, 2.85], [13.71, 13.03, 6.09], [1.47, 5.76, 6.28], [12.21, 7.35, 12.03], [5.96, 7.05, 8.39], [2.76, 8.93, 7.53], [4.15, 14.51, 6.63], [1.56, 12.09, 0.05], [2.12, 12.47, 8.73], [12.67, 4.53, 2.46], [14.58, 9.25, 4.58], [13.49, 12.39, 9.77], [7.19, 10.13, 3.4], [3.75, 11.15, 11.74], [3.79, 3.68, 12.83], [1.41, 6.32, 2.62], [7.23, 9.59, 11.0], [6.75, 5.97, 12.75], [1.91, 2.08, 0.83], [3.4, 0.07, 12.57], [10.34, 5.28, 14.42], [13.89, 4.74, 9.97], [13.52, 8.12, 7.97], [3.99, 7.55, 11.09], [12.8, 0.88, 11.8], [11.11, 7.54, 4.52], [8.24, 1.74, 6.62], [3.13, 10.25, 3.12], [11.43, 0.73, 4.42], [2.87, 8.47, 14.58], [0.12, 5.11, 13.91]], "Te": [[7.7, 13.98, 3.67], [3.32, 3.92, 9.56], [2.08, 13.72, 3.66], [13.0, 8.41, 0.81], [8.22, 9.48, 5.95], [8.53, 5.27, 6.08], [10.01, 12.51, 7.31], [6.11, 12.71, 9.41], [5.81, 1.45, 1.09], [4.87, 7.01, 4.52], [12.29, 4.12, 6.44], [5.51, 11.86, 0.36], [0.39, 9.04, 11.19], [7.12, 13.48, 11.92], [8.38, 6.98, 1.98], [8.99, 0.05, 0.12], [11.81, 11.69, 12.74], [4.9, 11.18, 6.37], [13.54, 14.39, 0.73], [1.0, 1.42, 4.68], [9.05, 9.22, 14.11], [11.32, 11.23, 3.62], [9.82, 4.08, 10.31], [8.45, 0.93, 10.61], [5.75, 2.39, 9.89], [4.95, 2.36, 4.1], [9.36, 2.15, 12.97], [4.43, 3.78, 6.57], [1.44, 1.95, 8.9]]}}, "density": {"method": "The volume that VASP's r²SCAN+rVV10 gave after the learned potential's quench.", "known_error": "It was about 4% under the measured density in 32 chalcogenide glasses and films.", "g_per_cm3": 5.04}, "thermal_conductivity": {"method": "Calculated by the harmonic theory of Allen and Feldman, in r²SCAN+rVV10 without spin, by our plane-wave PAW DFT code. That relaxed the cell's atoms again at its volume, to 0.003 eV/Å, and found its force constants by perturbation theory, at 300 eV and Γ. They were interpolated to 4×4×4 wavevectors. The long-ranged forces of the Born charges are left out in this cell, and the levels there are smeared by 0.05 eV. A mode's diffusivity sums its couplings to the others by the heat flux, and we gave that sum's delta function a Gaussian's standard deviation of 0.34 meV, which is four spacings of the lower half of the modes. The modes have Bose–Einstein statistics, and the structure is frozen at every temperature. Anharmonicity, the long free paths of sound waves, any electrons' heat and a film's interfaces are left out.", "known_error": "It usually reads low, and it failed its check on changes. For about 35 chalcogenide glasses and films at room temperature, it gave a median of about 0.75 of the measured value, and 0.6 to 1.15 for eight in ten. Most bulk selenides read about 0.7, as did Ge₂Sb₂Te₅, the best-measured film, while one laboratory's films and two Te-rich glasses mostly read high. It followed the changes among bulk Ge–Ga–Se glasses, but among like tellurides it did worse than assuming none. Other temperatures are unchecked, and many such glasses soften or crystallise below 600 K.", "at_300_k_w_per_m_k": 0.135, "along_x_y_and_z_at_300_k_w_per_m_k": [0.129, 0.111, 0.166], "by_temperature_w_per_m_k": {"100 K": 0.126, "150 K": 0.131, "200 K": 0.134, "250 K": 0.135, "300 K": 0.135, "400 K": 0.136, "500 K": 0.136, "600 K": 0.137}, "notes_on_the_results": {"cautions": ["Its response to a field was very uneven, or off by over 10% by the program's estimate, so it was run again without the field."]}}, "run_times": ["r²SCAN+rVV10 relaxation, perturbation theory with a field and Allen–Feldman sums in our DFT code (100 atoms): 1,273 s on 16 vCPUs (AMD EPYC).", "r²SCAN+rVV10 relaxation, perturbation theory and Allen–Feldman sums in our DFT code (100 atoms): 913 s on 16 vCPUs (AMD EPYC)."]}